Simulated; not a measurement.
{"formula": "La8Co3Rh2", "space_group": "C2/m", "property": "electric field gradients and quadrupole couplings", "method": {"name": "r²SCAN", "program": "dft", "known_error": "In our tests on 74 crystals, 83 quadrupole couplings of various elements lay typically 10% from the measured ones, and within 25% four times in five, though small ones can be far off."}, "notes": ["The gradients are for atoms at rest. Vzz is the tensor's principal value of largest size. A coupling is the size of eQVzz/h, for the isotope's tabulated quadrupole moment Q (Stone, IAEA, INDC(NDS)-0833, 2021). A site's number counts its element's sites in the structure's order.", "At La1, La2, La3 and Rh, a coarser mesh of k-points may change the gradient by up to a quarter, or by 0.04 × 10²¹ V/m² where it is small.", "The remaining notes are on the crystal's structure and ground state.", "r²SCAN puts the magnetic metals Cr, Fe and Co too low in energy beside many of their compounds, so one that has been made can seem unstable, most of all where that element is among its competing phases."], "caution": "Some of these results are doubtful; see the notes after them.", "structure": {"cell": {"a": 13.1, "b": 8.351, "c": 6.907, "beta": 90.57}, "sites": [["La", "4i", 0.1091, 0, 0.6754], ["La", "4i", 0.3901, 0, 0.3438], ["La", "8j", 0.1282, 0.2432, 0.1665], ["Co", "2a", 0, 0, 0], ["Co", "4h", 0, 0.2644, 0.5], ["Rh", "4i", 0.2546, 0, 0.0089]], "relaxed_in": "r²SCAN", "starting_structure": "a calculated one from the Alexandria database"}, "values": {"sites": {"La1": {"Vzz_1e21_V_per_m2": 6.75, "asymmetry": 0.48, "isotope": "139La", "quadrupole_coupling_size_MHz": 33.6, "highest_NQR_line_MHz": 7.03}, "La2": {"Vzz_1e21_V_per_m2": 2.74, "asymmetry": 0.18, "isotope": "139La", "quadrupole_coupling_size_MHz": 13.6, "highest_NQR_line_MHz": 2.91}, "La3": {"Vzz_1e21_V_per_m2": -4.25, "asymmetry": 0.81, "isotope": "139La", "quadrupole_coupling_size_MHz": 21.2, "highest_NQR_line_MHz": 4.22}, "Co1": {"Vzz_1e21_V_per_m2": 3.12, "asymmetry": 0.04, "Vzz_axis": "at 13° to its shortest bond (to La)", "isotope": "59Co", "quadrupole_coupling_size_MHz": 31.6, "highest_NQR_line_MHz": 6.78}, "Co2": {"Vzz_1e21_V_per_m2": 2.08, "asymmetry": 0.27, "Vzz_axis": "along b", "isotope": "59Co", "quadrupole_coupling_size_MHz": 21.1, "highest_NQR_line_MHz": 4.5}, "Rh": {"Vzz_1e21_V_per_m2": 3.4, "asymmetry": 0.77}}}, "ground_state": {"method": "r²SCAN", "program": "dft", "energy_above_hull_meV_per_atom": 120, "magnetic_order": "none"}, "notes_on_the_results": {"notes": ["By Löwdin's projections, Co1's d orbitals hold 8.03 electrons, and dxy + dx²−y² − (dxz + dyz)/2 − dz² is −0.01, with z along the axis of Vzz; Co2's d orbitals hold 8.05 electrons, and dxy + dx²−y² − (dxz + dyz)/2 − dz² is 0.00, with z along the axis of Vzz. These counts move charge from anions to cations, so they compare only between sites with like neighbours, and to about 0.03 electron. A positive imbalance makes Vzz more positive, but uneven p orbitals, which aren't counted, often outweigh it.", "Where the asymmetry is near 1, Vzz's sign and axis say little."]}, "run_times": {"this_property": ["r²SCAN single point with electric field gradients, 2 runs (13 atoms): 39 s (240 k-points) and 51 s (512 k-points) on 16 vCPUs (AMD EPYC).", "r²SCAN single point (13 atoms, 240 k-points): 40 s on 16 vCPUs (AMD EPYC).", "Together these used 35 vCPU-minutes."]}}